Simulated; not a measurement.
{"formula": "Na2Tl3PuO6", "space_group": "C2/m", "property": "magnetic ground state among collinear orders", "method": {"name": "r²SCAN+U (U = 1 eV on Pu)", "program": "dft", "known_error": "Our tests don't give its error for the magnetic order of a compound of Np or Pu, and it can choose the wrong order, or give one to a crystal that really has none."}, "notes": ["The moments are spins alone, and a site's is that within a sphere whose radius is about 0.4 of its atom's shortest bond.", "A label such as O1 counts that element's sites, in the structure's order.", "The values with spin–orbit coupling rest on a further run, with no atom moved and the spins started along c. All the others leave it out. A small change in an actinide's spin doesn't show that the coupling matters little.", "The moments on plutonium are the spins alone, without the orbital moment, which opposes the spin and is usually as large or larger. The real moments on plutonium, and their order, may be quite different, or they may vanish.", "With spin–orbit coupling a gap in r²SCAN+U is usually too narrow, so it needn't be nearer the real one than the gap without."], "caution": "Some of these results are doubtful; see the notes after them.", "structure": {"cell": {"a": 6.059, "b": 10.489, "c": 6.479, "beta": 105.47}, "sites": [["Na", "4g", 0, 0.1674, 0], ["Tl", "2c", 0, 0, 0.5], ["Tl", "4h", 0, 0.3311, 0.5], ["Pu", "2b", 0, 0.5, 0], ["O", "4i", 0.299, 0, 0.2238], ["O", "8j", 0.1977, 0.3665, 0.1653]], "relaxed_in": "r²SCAN+U (U = 1 eV on Pu)", "starting_structure": "a calculated one from the Alexandria database"}, "values": {"magnetic_order": "antiferromagnetic", "kind_of_order_is_decided_in_this_method": true, "net_moment_μB_per_formula_unit": 0.0, "site_moments_μB": {"Pu": [1.26, -1.26], "O1": [0.08, -0.08], "O2": [0.08, -0.08]}, "with_spin_orbit": {"sizes_of_spin_moments_μB": {"Pu": 1.15}}, "without_it_on_the_same_k_points": {"sizes_of_spin_moments_μB": {"Pu": 1.27}}, "list_of_orders": [{"order": "the ground state's order (spins opposed in none of the Pu–Pu pairs at 6.06 Å and all at 6.48 Å)", "energy_meV_per_magnetic_atom": -2.2}, {"order": "spins opposed in 2/3 of the Pu–Pu pairs at 6.06 Å and all at 6.48 Å", "energy_meV_per_magnetic_atom": -1.6}, {"order": "spins opposed in 2/3 of the Pu–Pu pairs at 6.06 Å and none at 6.48 Å", "energy_meV_per_magnetic_atom": -1.4}, {"order": "parallel spins", "energy_meV_per_magnetic_atom": 0}]}, "ground_state": {"method": "r²SCAN+U", "program": "dft", "energy_above_hull_meV_per_atom": 108}, "notes_on_the_results": {"notes": ["By their coarse meshes of k-points, the list's energies can be several meV off.", "Spins are parallel out to 6.06 Å, and opposed in all of the Pu–Pu pairs at 6.48 Å and in all at 7.60 Å. The spins form alternating (001) layers, 6.2 Å apart. With its spins parallel, the net moment is 1.00 μB per formula unit, which counts the spin outside the spheres too.", "This is the lowest state found from seven collinear starts. The list's distances and energies, per Pu, are from rougher runs with fewer k-points, on the structure relaxed from parallel spins. With the full k-points, and relaxed only where that promised a gain, this state lies 2.2 meV per Pu below parallel spins. Relaxing this order promised next to no gain, so its structure is the one to which the parallel start relaxed. The list leaves out the state without moments, which lies at +955.", "The electrons with a U may settle in several states, and this is the lowest that a search found in this cell."]}}